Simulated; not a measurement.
{"formula": "Ta2VPt3", "space_group": "Pmma", "property": "magnetic moments under pressure", "method": {"name": "r²SCAN, from cells of slightly less and more volume with the shape and atoms relaxed, at 0 K", "program": "dft", "known_error": "In our tests of r²SCAN on three strongly magnetic metals, the net moment's fall with pressure was within 12% of the measured one in two of them, but three times too small in YFe₂, and in 29 crystals whose d ln m/d ln V was 1 or more, another meta-GGA found no magnetic order in half, and typically differed by a factor of two in the rest."}, "notes": ["The values leave out spin–orbit coupling.", "The remaining notes are on the crystal's structure and ground state.", "r²SCAN can give a metal moments that are too large, or that the real one lacks, and can choose the wrong order."], "values": {"log_moment_slope_with_log_volume": 2.05, "hydrostatic_bulk_modulus_GPa": 245}, "structure": {"cell": {"a": 13.721, "b": 2.78, "c": 4.92}, "sites": [["Ta", "4i", 0.0861, 0, 0.1688], ["V", "2e", 0.25, 0, 0.5031], ["Pt", "2f", 0.25, 0.5, 0.9961], ["Pt", "4j", 0.0842, 0.5, 0.6625]], "relaxed_in": "r²SCAN", "starting_structure": "a calculated one, made by putting other elements into a structure from the Materials Project or the Crystallography Open Database and relaxing it with the learned potential PET-OMat"}, "ground_state": {"method": "r²SCAN", "program": "dft", "energy_above_hull_meV_per_atom": 0, "magnetic_order": "antiferromagnetic"}, "notes_on_the_results": {"notes": ["With 2% less and more volume (steps of 0.02 in ln V), and the shape and atoms relaxed, in the same magnetic order, the pressure changes by +5.13 and −4.66 GPa, which is a bulk modulus of 245 GPa. Each 1% of volume changes a by 0.35%, b by 0.33% and c by 0.31%.", "The integral of the spin density's size, which is 0.39 μB per atom, changes by −4.13% when squeezed and by +4.09% when stretched, so d ln m/d ln V is 2.05."]}, "run_times": {"this_property": ["r²SCAN relaxation in a fixed cell, 8 runs (24 atoms, 240 k-points, spin-polarised): from 66 s to 3.5 min (both of those: 4 steps) on 16 vCPUs, summing to 19 min."]}}